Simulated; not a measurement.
{"formula": "Cs3La2TbSe6", "space_group": "C2/m", "property": "relaxed structure and formation energy", "method": {"name": "r²SCAN+rVV10", "program": "our DFT code"}, "notes": ["A learned potential took the relaxation's first steps, and DFT finished it. No distortion of lower symmetry was looked for, except any that an order of spins or orbitals brings, so the crystal may be unstable against one.", "The hull is built from a list of measured and predicted phases of these elements, in the same method. Most of those were relaxed by a learned potential and then loosely by DFT, which in a few left the potential's cell as it was.", "A label such as Cs1 counts that element's sites, in the structure's order.", "The formation energy is relative to bcc Cs, double hcp La, hcp Tb (taken without spin, though weak 5d moments would lower that metal by about 20 meV per atom in r²SCAN with 4f frozen) and trigonal Se.", "Our list of phases has no other structure of this formula, so none was compared.", "Tb is calculated as trivalent, with its 4f electrons held in the core, so their moment and levels are left out. Its PAW file is pslibrary's, regenerated with an added f projector that was set by agreement with VASP.", "Holding 4f in the core leaves false steps in formation energy from one lanthanide to the next. The energy above the hull mostly cancels these steps. A frozen 4f shell overstates the lanthanides' contraction. In our r²SCAN tests against measured cells, insulators' volumes were typically 2% too large with Pr or Nd and 1 to 2% too small with Dy to Tm, against 0.5% too large with Y, La or Lu.", "The gap in r²SCAN+rVV10 is usually too narrow, but the 4f levels that are left out, above all Pr's and Tb's, can really lie inside a wide gap, and make the real one narrower still."], "values": {"formation_energy_eV_per_atom": -2.074, "energy_above_hull_meV_per_atom": 6, "band_gap_eV": 2.35, "gap_is_direct": false, "least_direct_gap_eV": 2.58, "density_g_per_cm3": 5.25, "volume_Å3_per_atom": 34.52, "magnetic_order_without_4f_moments": "none", "dimensions_of_bonding": 3, "is_polar": false, "nearest_neighbours_Å": {"Tb–Se": 2.91, "La–Se": 3.02, "Cs–Se": 3.58}, "neighbours": {"Cs1": "6 Se (4 at 3.58 and 2 at 3.66 Å)", "Cs2": "6 Se (2 at 3.58, 2 at 3.59 and 2 at 3.65 Å)", "La": "6 Se (4 at 3.02 and 2 at 3.03 Å) [LaSe₆ octahedron, angles 83 to 95°]", "Tb": "6 Se (4 at 2.91 and 2 at 2.92 Å) [TbSe₆ octahedron, angles 87 to 93°]", "Se1": "1 Tb at 2.92 Å, 2 La at 3.03 Å and 3 Cs (2 at 3.59 and 1 at 3.66 Å)", "Se2": "1 Tb at 2.91 Å, 2 La at 3.02 Å and 3 Cs (2 at 3.58 and 1 at 3.65 Å)"}, "lowest_mixture_of_other_formulas": [{"formula": "CsLaSe2", "space_group": "R-3m", "share_of_atoms": 0.667, "formation_energy_eV_per_atom": -2.095, "structure_is_by_analogy": true}, {"formula": "CsTbSe2", "space_group": "P6_3/mmc", "share_of_atoms": 0.333, "formation_energy_eV_per_atom": -2.048, "structure_is_by_analogy": true}], "energy_above_that_mixture_meV_per_atom": 6}, "structure": {"cell": {"a": 7.581, "b": 13.128, "c": 8.7, "beta": 106.89}, "sites": [["Cs", "2a", 0, 0, 0], ["Cs", "4g", 0, 0.3311, 0], ["La", "4h", 0, 0.1665, 0.5], ["Tb", "2d", 0, 0.5, 0.5], ["Se", "4i", 0.2421, 0, 0.6918], ["Se", "8j", 0.2246, 0.339, 0.6908]], "relaxed_in": "r²SCAN+rVV10", "before_relaxation": {"source": "a calculated one from the Alexandria database", "space_group": "C2/m", "cell": {"a": 7.668, "b": 13.282, "c": 8.762, "beta": 106.97}, "sites": [["Cs", "2a", 0, 0, 0], ["Cs", "4g", 0, 0.3318, 0], ["La", "4h", 0, 0.1665, 0.5], ["Tb", "2d", 0, 0.5, 0.5], ["Se", "4i", 0.2403, 0, 0.6896], ["Se", "8j", 0.2245, 0.3385, 0.6888]]}}, "notes_on_the_results": {"notes": ["Through its 6 Se, La shares edges with 3 La and 3 Tb. Through its 6 Se, Tb shares edges with 6 La. That count leaves out Cs.", "No moments survive from a start with parallel spins.", "The band gap is indirect, from Γ to the zone-boundary point k = (0, 1, 0). The least direct gap lies at a point near k = (0.5, 0.34, −0.49). Here k is in the reciprocal axes of the conventional cell."], "on_the_method": {"known_error": "On compounds with a large volume per atom in our tests, it missed measured formation enthalpies by 0.06 eV per atom and volumes by 1.7% on average. Its competing phases and elements may have used any of our builds. Put on one zero, their energies agreed within 0.13 meV per atom in nine of ten, but about one magnetic run in fifty ended in another state."}}, "run_times": {"relaxation_and_ground_state": ["The learned potential PET-OMat, first guess at the structure, which DFT may not use (12 atoms): 8 s on 4 vCPUs (AMD EPYC).", "Our DFT code, r²SCAN+rVV10 single point (12 atoms, 3×3×3 k-mesh, spin-polarised): 26 s on 4 vCPUs (Intel Xeon).", "Our DFT code, r²SCAN+rVV10 single point (12 atoms, 100 k-points): 8 s on 16 vCPUs (AMD EPYC).", "Our DFT code, r²SCAN+rVV10 relaxation (12 atoms, 3×3×3 k-mesh, 4 steps): 6 s on 16 vCPUs (AMD EPYC).", "Our DFT code, r²SCAN+rVV10 single point with band energies, 3 runs (12 atoms, 3×3×3 k-mesh): from 8 s (bands at 30 k-points) to 13 s (bands at 33 k-points) on 16 vCPUs, summing to 30 s.", "Together these used 14 vCPU-minutes."]}}